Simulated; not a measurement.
{"formula": "YScPd4Sn2", "space_group": "R-3m", "property": "plasma frequency and Fermi velocity", "method": {"name": "r²SCAN", "program": "The DFT code and BoltzTraP2 26.3.1", "known_error": "In our tests on 28 metals, its plasma frequencies missed the measured ones by 13% in the median and were mostly too high, most of all in the magnets Fe and FeSn, at 1.7 and 2.6 times the measured."}, "notes": ["BoltzTraP2 interpolated the bands from 396 irreducible k-points. The sums over the Fermi surface are at 300 K, without spin–orbit coupling. The plasma frequency is Drude's, unscreened. All electrons are taken to have one mean free path λ, which isn't calculated. Correlations that make electrons heavier are left out."], "values": {"plasma_frequency_eV": 4.43, "rms_fermi_velocity_1e5_m_per_s": 5.42, "resistivity_times_mean_free_path_1e-16_ohm_m2": 14.4, "lowest_plasma_frequency_eV": 3.93, "highest_plasma_frequency_eV": 4.66, "resistivity_times_mean_free_path_along_best_axis_1e-16_ohm_m2": 13.2, "resistivity_times_mean_free_path_along_worst_axis_1e-16_ohm_m2": 17.8}, "structure": {"cell": {"a": 4.655, "c": 23.646}, "sites": [["Y", "3a", 0, 0, 0], ["Sc", "3b", 0, 0, 0.5], ["Pd", "6c", 0, 0, 0.1271], ["Pd", "6c", 0, 0, 0.3863], ["Sn", "6c", 0, 0, 0.2481]], "relaxed_in": "r²SCAN", "starting_structure": "a calculated one from the Alexandria database"}, "ground_state": {"method": "r²SCAN", "program": "dft", "energy_above_hull_meV_per_atom": 14, "magnetic_order": "none"}, "notes_on_the_results": {"notes": ["The plasma frequency is 4.66 eV in the ab plane and 3.93 along c, with a root mean square of 4.43. On their own k-mesh, these sums have 0.47 states per eV and atom at the Fermi level.", "The resistivity times λ is 13.2 × 10⁻¹⁶ Ω m² in the ab plane and 17.8 along c, with a harmonic mean of 14.4."]}, "run_times": {"this_property": ["r²SCAN single point with band energies, 2 runs (8 atoms, 338 k-points): 16 s (bands at 58 k-points) and 24 s (bands at 144 k-points) on 4 vCPUs (AMD EPYC).", "r²SCAN single point with band energies, 3 runs (8 atoms, 338 k-points): from 15 s to 18 s (both of those: bands at 320 k-points) on 16 vCPUs (AMD EPYC), summing to 50 s.", "BoltzTraP2, band interpolation and Boltzmann transport, 3 runs (8 atoms, 6 bands): from 7 s (58 irreducible k-points) to 9 s (144 irreducible k-points) on 4 vCPUs (AMD EPYC), summing to 24 s.", "Together these used 18 vCPU-minutes."]}}